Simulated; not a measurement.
{"formula": "Mn2NiCuN", "space_group": "P4/mmm", "property": "Bader charges", "method": {"name": "r²SCAN, with Bader's analysis of the density", "program": "our DFT code", "known_error": "In our tests on over 100 crystals, our DFT code's and VASP's mean charges of an element differed by 0.01 e in the median, and by about 0.3 e at most, in perchlorates, where our DFT code's match a calculation with all the electrons."}, "notes": ["A Bader charge is not an oxidation state: in a salt it's usually smaller, and in an alloy it also counts how the atoms share the space.", "Our own script averages the atoms' charges, and gives any maximum of the density on a bond between two like atoms of a non-metal or metalloid to those atoms.", "Electrons between the atoms, as in an electride, count as an atom's unless the density has a maximum there.", "The remaining notes are on the crystal's structure and ground state.", "r²SCAN can give a metal moments that are too large, or that the real one lacks, and can choose the wrong order.", "r²SCAN's large moments on Mn made several metals' volumes over 5% too large in our tests."], "values": {"mean_charges_e": {"Mn": 0.89, "Ni": 0.18, "Cu": -0.44, "N": -1.52}, "mean_basin_volumes_Å3": {"Mn": 10.8, "Ni": 11.7, "Cu": 15.0, "N": 8.7}}, "structure": {"cell": {"a": 3.913, "c": 3.727}, "sites": [["Mn", "2e", 0, 0.5, 0.5], ["Ni", "1a", 0, 0, 0], ["Cu", "1c", 0.5, 0.5, 0], ["N", "1b", 0, 0, 0.5]], "relaxed_in": "r²SCAN", "starting_structure": "a calculated one from the Alexandria database"}, "ground_state": {"method": "r²SCAN", "program": "our DFT code", "energy_above_hull_meV_per_atom": 68, "magnetic_order": "antiferromagnetic"}, "run_times": {"this_property": ["Our DFT code, r²SCAN single point with Bader charges (10 atoms, 810 k-points, spin-polarised): 91 s on 4 vCPUs (Intel Xeon)."]}}